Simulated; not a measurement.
{"formula": "Ba3CaSi2", "space_group": "Ibam", "property": "Bader charges", "method": {"name": "r²SCAN, with Bader's analysis of the density", "program": "our DFT code", "known_error": "In our tests on over 100 crystals, our DFT code's and VASP's mean charges of an element differed by 0.01 e in the median, and by about 0.3 e at most, in perchlorates, where our DFT code's match a calculation with all the electrons."}, "notes": ["Sites are numbered by element in the order of the structure's list, and are given only where an element's atoms differ by 0.05 e or more.", "A Bader charge is not an oxidation state: in a salt it's usually smaller, and in an alloy it also counts how the atoms share the space.", "Our own script averages the atoms' charges, and gives any maximum of the density on a bond between two like atoms of a non-metal or metalloid to those atoms."], "caution": "The crystal's structure or ground state is in some doubt; see the notes after the results.", "values": {"mean_charges_e": {"Ba": 1.11, "Ca": 1.3, "Si": -2.31}, "charges_of_unlike_sites_e": {"Ba1": 1.03, "Ba2": 1.15}, "mean_basin_volumes_Å3": {"Ba": 33.9, "Ca": 16.4, "Si": 53.4}}, "structure": {"cell": {"a": 7.693, "b": 16.066, "c": 7.276}, "sites": [["Ba", "4a", 0, 0, 0.25], ["Ba", "8j", 0.204, 0.313, 0], ["Ca", "4b", 0.5, 0, 0.25], ["Si", "8j", 0.2225, 0.6131, 0]], "relaxed_in": "r²SCAN", "starting_structure": "a calculated one from the Alexandria database"}, "ground_state": {"method": "r²SCAN", "program": "our DFT code", "energy_above_hull_meV_per_atom": 44, "magnetic_order": "none"}, "notes_on_the_results": {"notes": ["The remaining notes are on the crystal's structure and ground state.", "In r²SCAN, a gap as narrow as this crystal's is often half the real one, or less."]}, "run_times": {"this_property": ["Our DFT code, r²SCAN single point with Bader charges (12 atoms, 96 k-points): 17 s on 4 vCPUs (AMD EPYC)."]}}